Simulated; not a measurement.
{"formula": "ScMgPdAu", "space_group": "F-43m", "property": "plasma frequency and Fermi velocity", "method": {"name": "r²SCAN", "program": "The DFT code and BoltzTraP2 26.3.1", "known_error": "In our tests on 28 metals, its plasma frequencies missed the measured ones by 13% in the median and were mostly too high, most of all in the magnets Fe and FeSn, at 1.7 and 2.6 times the measured."}, "notes": ["BoltzTraP2 interpolated the bands from 256 irreducible k-points. The sums over the Fermi surface are at 300 K, without spin–orbit coupling. The plasma frequency is Drude's, unscreened. All electrons are taken to have one mean free path λ, which isn't calculated. Correlations that make electrons heavier are left out."], "values": {"plasma_frequency_eV": 6.68, "rms_fermi_velocity_1e5_m_per_s": 7.71, "resistivity_times_mean_free_path_1e-16_ohm_m2": 8.83}, "structure": {"cell": {"a": 6.553}, "sites": [["Sc", "4a", 0, 0, 0], ["Mg", "4b", 0.5, 0.5, 0.5], ["Pd", "4c", 0.25, 0.25, 0.25], ["Au", "4d", 0.75, 0.75, 0.75]], "relaxed_in": "r²SCAN", "starting_structure": "a calculated one from the Open Quantum Materials Database"}, "ground_state": {"method": "r²SCAN", "program": "dft", "energy_above_hull_meV_per_atom": 5, "magnetic_order": "none"}, "notes_on_the_results": {"notes": ["On their own k-mesh, these sums have 0.50 states per eV and atom at the Fermi level."]}, "run_times": {"this_property": ["r²SCAN single point with band energies, 5 runs (4 atoms, 9×9×9 k-mesh): from 6 s (bands at 45 k-points) to 20 s (bands at 320 k-points) on 4 vCPUs (AMD EPYC), summing to 61 s.", "BoltzTraP2, band interpolation and Boltzmann transport, 3 runs (4 atoms, 4 bands): from 12 s (256 irreducible k-points) to 16 s (104 irreducible k-points) on 4 vCPUs (AMD EPYC), summing to 42 s.", "Together these used 6.9 vCPU-minutes."]}}